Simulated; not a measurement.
{"formula": "LaPdZn3", "space_group": "P6_3/mmc", "property": "relaxed structure and formation energy", "method": {"name": "r²SCAN", "program": "dft", "known_error": "On alloys and other crystals with few anions or none in our tests, it missed measured formation enthalpies by 0.05 eV per atom and volumes by 1.5% on average. Its competing phases and elements may have used any of our builds. Put on one zero, their energies agreed within 0.13 meV per atom in nine of ten, but about one magnetic run in fifty ended in another state."}, "notes": ["A learned potential took the relaxation's first steps, and DFT finished it. No distortion of lower symmetry was looked for, except any that an order of spins or orbitals brings, so the crystal may be unstable against one.", "The hull is built from a list of measured and predicted phases of these elements, in the same method. Most of those were relaxed by a learned potential and then loosely by DFT, which in a few left the potential's cell as it was.", "In our tests the cohesive energies of 22 transition metals missed by 0.4 eV per atom on average, and a compound carries its elements' errors in proportion.", "The states at the Fermi level are averaged over about 0.1 eV.", "The formation energy is relative to double hcp La, fcc Pd (ferromagnetic in r²SCAN, unlike the real metal; the moments lower that metal by about 10 meV per Pd atom) and hcp Zn.", "Our list of phases has no other structure of this formula, so none was compared."], "structure": {"cell": {"a": 6.36, "c": 5.547}, "sites": [["La", "2c", "1/3", "2/3", 0.25], ["Pd", "2a", 0, 0, 0], ["Zn", "6h", 0.8066, 0.6132, 0.25]], "relaxed_in": "r²SCAN", "before_relaxation": {"source": "a calculated one from the Alexandria database", "space_group": "P6_3/mmc", "cell": {"a": 6.415, "c": 5.591}, "sites": [["La", "2c", "1/3", "2/3", 0.25], ["Pd", "2a", 0, 0, 0], ["Zn", "6h", 0.806, 0.612, 0.25]]}}, "values": {"formation_energy_eV_per_atom": -0.456, "energy_above_hull_meV_per_atom": 89, "cohesive_energy_eV_per_atom": 2.95, "band_gap_eV": 0.0, "states_at_fermi_level_per_eV_per_atom": 0.5, "unenhanced_sommerfeld_coefficient_mJ_per_K2_per_mol_of_atoms": 1.18, "density_g_per_cm3": 7.54, "volume_Å3_per_atom": 19.43, "magnetic_order": "none", "dimensions_of_bonding": 3, "is_polar": false, "nearest_neighbours_Å": {"Pd–Zn": 2.54, "La–Zn": 3.17}, "neighbours": {"La": "12 Zn (6 at 3.17 and 6 at 3.19 Å) [distorted anticuboctahedron]", "Pd": "6 Zn at 2.54 Å and 2 Pd at 2.77 Å", "Zn": "2 Pd at 2.54 Å, 2 Zn at 2.67 Å and 4 La (2 at 3.17 and 2 at 3.19 Å)"}, "shortest_distances_of_other_pairs_Å": {"La–Pd": 3.93}, "lowest_mixture_of_other_formulas": [{"formula": "LaPd2Zn3", "space_group": "P6/mmm", "share_of_atoms": 0.4, "formation_energy_eV_per_atom": -0.64, "structure_is_by_analogy": true}, {"formula": "LaZn4", "space_group": "Cmcm", "share_of_atoms": 0.333, "formation_energy_eV_per_atom": -0.372, "structure_is_from": "the Materials Project"}, {"formula": "LaPdZn2", "space_group": "Cmcm", "share_of_atoms": 0.267, "formation_energy_eV_per_atom": -0.618, "structure_is_by_analogy": true}], "energy_above_that_mixture_meV_per_atom": 89}, "notes_on_the_results": {"notes": ["No lower state came from starting with parallel or opposed spins."]}, "run_times": {"relaxation_and_ground_state": ["The learned potential PET-MAD, first guess at the structure, which DFT may not use (10 atoms): 17 s on 4 vCPUs (AMD EPYC).", "r²SCAN single point, 8 runs (10 atoms): from 10 s (252 k-points, light settings) to 32 s (252 k-points, spin-polarised, light settings) on 4 vCPUs (Intel Xeon), summing to 2.3 min.", "r²SCAN single point, 3 runs (20 atoms, spin-polarised, light settings): from 9 s to 32 s (both of those: 144 k-points) on 16 vCPUs, summing to 71 s.", "r²SCAN relaxation (10 atoms, 252 k-points, 6 steps): 26 s on 4 vCPUs (Intel Xeon).", "r²SCAN single point with band energies (10 atoms, 252 k-points, bands at 132 k-points): 12 s on 16 vCPUs (Intel Xeon).", "Together these used 34 vCPU-minutes."]}}